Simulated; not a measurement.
{"formula": "MnNiIrGa", "space_group": "I-4m2", "property": "altermagnetism and spin splitting", "method": {"name": "r²SCAN", "program": "dft", "known_error": "Its classing of a given order agreed with a second analysis for all 137 antiferromagnets in our tests, so it is as sure as the calculated order and structure."}, "notes": ["The values leave out spin–orbit coupling.", "The remaining notes are on the crystal's structure and ground state.", "r²SCAN can give a metal moments that are too large, or that the real one lacks, and can choose the wrong order."], "caution": "The crystal's structure or ground state is in some doubt; see the notes after the results.", "structure": {"cell": {"a": 3.928, "c": 6.736}, "sites": [["Mn", "2a", 0, 0, 0], ["Ni", "2c", 0, 0.5, 0.25], ["Ir", "2d", 0, 0.5, 0.75], ["Ga", "2b", 0, 0, 0.5]], "relaxed_in": "r²SCAN", "starting_structure": "a calculated one from the Alexandria database"}, "values": {"is_altermagnet": false, "largest_spin_moment_within_a_sphere_μB": 3.66}, "ground_state": {"method": "r²SCAN", "program": "dft", "energy_above_hull_meV_per_atom": 0, "magnetic_order": "antiferromagnetic"}, "notes_on_the_results": {"notes": ["In the calculated order, spins are parallel out to 3.93 Å, and opposed in all of the Mn–Mn pairs at 4.37 Å and in none at 5.56 Å. The real crystal's pattern can be another.", "It isn't an altermagnet, since a translation takes one spin's atoms to the other's, which makes the two spins' bands the same at every k-point. None of the orders that were searched is one.", "The remaining notes are on the crystal's structure and ground state.", "The crystal's relaxation began in space group F-43m with 4 atoms in the primitive cell, and didn't keep that symmetry.", "Against the structure on which the magnetic orders were first compared, the lowest one's relaxation strains the crystal by up to 12.4%."]}}